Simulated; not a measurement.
{"film": "amorphous InGaZnO₄", "defect": "an oxygen vacancy", "method": "Plane-wave PAW DFT in VASP 6.6.1, with the potentials In_d, Ga_d_GW, Zn, O and H, at 450 eV, in a periodic amorphous cell of about 72 metal atoms, made self-consistent at the one k-point (¼, ¼, ¼). Each run begins with a rough one in PBEsol, which in a charged cell gives a BRMIX warning, as it starts from neutral atoms. Every run is a single point at a structure that r²SCAN relaxed in our DFT code, in a cell that a learned potential had quenched. A defect's structure is a minimum from a search about one site. It needn't be the lowest there, nor its charge the stable one. The cell has one defect for about 100 O, and a uniform background cancels any charge. Its O are matched to the perfect film's by the least movement, which also names any vacant site, and a distance from the defect is from the nearest of that site and its H. r²SCAN and LAK are meta-GGAs, and HSE06 is a screened hybrid. A shift is a core electron's binding energy, as XPS sees it, less its element's mean in the perfect cell. An initial-state shift has no hole, and is that of the depth of r²SCAN's 1s level, for the metals too. A shift with the hole comes from the cost in total energy of taking an electron from one atom's O 1s, In 3d, Ga 2p or Zn 2p shell and out of the cell, while the valence electrons relax, without spin, and the atoms and the other core electrons are held. That cost less the 1s level's depth is set against its mean over eight O, or two atoms of that metal, drawn at random from the perfect cell, and the difference is added to the initial-state shift. A defect's cell is aligned with the perfect one on the levels of the half of the atoms that lie furthest from the defect. The atoms described are any hydroxyl's O, the nearest metal to any H on metal and, where electrons are trapped, the nearby metal or pair of metals whose spheres gain most s electrons in r²SCAN. Beside an H, those must also match the metals that hold the electrons in our DFT code. If that leaves no O or no metal, the most changed one is added, which is that within 4 Å whose 1s level the defect moves most, up or down. In, Ga and Zn count as bonded to O within 2.65, 2.35 and 2.5 Å, and to H within 2.45, 2.2 and 2.25, and H to O within 1.3.", "film's_making": "The film is modelled by 8 cubic, periodic and stoichiometric cells of 168 atoms, with no surface and no hydrogen of their own. A learned potential cooled each from a melt, at 10 K/ps from 1,900 to 700 K, at no pressure. r²SCAN relaxed the cells to zero pressure, though a cube keeps a shear stress of about 1 GPa, and aged them: it put a vacancy (neutral, and +2) or a proton at each O, or a hydride beside each metal atom, relaxed, undid that and relaxed again, and kept any form that was over 0.04 eV lower with no O–O or metal–metal bond. A wider search can still find lower ones. A sputtered or ALD film isn't made so, and its structure may differ.", "known_errors": "An initial-state shift can have the wrong sign beside a defect: in our first 450 or so defects, r²SCAN's hole added 0.4 to 1.0 eV at a hydroxyl, and took 0.3 to 1.0 eV from a metal with trapped electrons, 0.2 ± 0.1 from a hydride's metal and 0.1 ± 0.2 from an O beside a vacancy. Beside a charged defect that was alone, with no free carriers, the shifts would be roughly 0.2 eV higher for each positive charge and lower for each negative one, which can be 100% of them, and that isn't added. The few drawn atoms leave the zero of the shifts with a hole unsure by about 0.04 eV, or 8% of a shift of 0.5 eV. In five defects' cells, a cutoff of 600 eV or four k-points moved r²SCAN's shifts by at most 0.01 eV, or 2% of their mean size. Between gases, such shifts were within about 5% of those of PySCF with all electrons, though each metal had only two or three gases. No larger cell was tried, and no second code has repeated a film.", "lab_check": "Against hydroxyls' measured O 1s shifts in eight crystalline hydroxides and oxyhydroxides, r²SCAN's were 14% (0.16 eV) off on average, mostly too small, which passes our bar of 25%. LAK's and HSE06's were 12% off. In amorphous InGaZnO₄, ZnGa₂O₄ and ZnAl₂O₄, seven separations of O 1s from a metal's line, less the same in that metal's own oxide, were 92% (0.23 eV) off in r²SCAN, which misses that bar, though the sources themselves scatter by 0.1 to 0.3 eV. The shifts of metal–metal bonds in GaSe and InSe had the right sign and were 33% too small, but are too few for a test. No shift at a vacancy or a hydride was checked.", "series": "XPS shifts: oxygen vacancies in amorphous InGaZnO₄", "cell": {"name": "cell 7, site 153", "atoms_with_no_defect": "In24 Ga24 Zn24 O96", "side_Å": 12.85, "film's_density_g/cm³": 5.84}, "charge": "+2", "metals_about_the_vacant_site_in_the_perfect_film": "InGaZn", "atoms_within_4_Å_of_the_defect_or_described_below,_by_their_numbers_in_this_cell,_xyz_in_Å": "the vacant site: 0.00 0.00 0.00; O 160: -0.93 0.60 1.60; In 3: -0.16 -1.40 1.55; Zn 62: -0.58 -1.37 -1.64; Ga 34: -0.76 2.15 0.61; O 148: 1.24 -1.74 -1.37; O 112: -1.08 -2.33 -0.06; O 91: 0.75 2.61 -0.36; Zn 70: 2.49 -0.35 -1.47; Zn 71: 2.12 1.89 0.83; O 97: 1.88 -1.41 1.83; O 81: -2.08 2.32 -0.61; O 128: 1.22 0.74 -2.89; O 138: -1.68 -0.53 -2.87; O 130: 3.34 0.85 -0.21; O 100: 1.84 1.51 2.63; O 74: -2.31 -1.59 2.19; Ga 30: -2.89 -2.21 0.38; Zn 65: 1.35 2.60 -2.25; O 86: -3.64 -0.71 -0.55; In 22: -2.81 0.45 2.74; O 154: -0.51 3.33 2.07; Ga 35: -3.35 0.64 -2.05", "atoms": [{"line": "O 1s of atom 148", "is": "the most changed O within 4 Å", "neighbours_(and_how_many_O_each_metal_has)": "Zn at 1.87 Å (4 O), Zn at 1.87 Å (3 O), In at 2.05 Å (5 O)", "from_the_defect_Å": 2.54, "in_the_perfect_film": "Zn at 1.88 Å (4 O), Zn at 1.90 Å (4 O), In at 2.00 Å (5 O)", "moved_from_there_Å": 0.52, "initial-state_shift_in_r²SCAN_eV": -0.25, "of_which_the_change_from_the_perfect_film_eV": 0.49, "shift_with_the_hole_eV": {"r²SCAN": -0.3, "LAK": -0.32, "HSE06": -0.32}}, {"line": "Zn 2p of atom 62", "is": "the most changed metal within 4 Å", "neighbours": "O at 1.86, 1.87 and 1.92 Å; nearest metal Zn at 3.08 Å", "from_the_defect_Å": 2.21, "in_the_perfect_film": "O at 1.90, 1.99, 2.00 and 2.08 Å; nearest metal In at 3.04 Å", "moved_from_there_Å": 0.25, "initial-state_shift_in_r²SCAN_eV": 0.81, "of_which_the_change_from_the_perfect_film_eV": 0.78, "shift_with_the_hole_eV": {"r²SCAN": 0.53, "LAK": 0.5, "HSE06": 0.57}}], "other_atoms_within_4_Å": {"columns": "the atom (and its neighbours), its distance from the defect in Å, its initial-state shift in r²SCAN, and the change in that from the perfect film, in eV", "rows": ["O 160 (In2Ga, was In2GaZn) 1.95 0.12 -0.13", "In 3 (5 O) 2.10 0.11 0.04", "Ga 34 (4 O) 2.36 0.03 0.23", "O 112 (InGaZn, was InGaZn2) 2.57 -0.04 0.12", "O 91 (GaZn3) 2.74 0.41 0.24", "Zn 70 (4 O) 2.91 -0.35 0.13", "Zn 71 (4 O) 2.95 0.10 0.13", "O 97 (InGaZn, was InGaZn2) 2.98 0.12 -0.24", "O 81 (In2Ga, was In2Ga2) 3.17 -0.06 0.04", "O 128 (InGaZn2) 3.22 -0.13 0.08", "O 138 (InGaZn2) 3.37 0.55 -0.02", "O 130 (InGaZn2) 3.45 0.41 0.15", "O 100 (GaZn2) 3.55 -0.20 -0.21", "O 74 (In2Ga2) 3.56 -0.13 -0.47", "Ga 30 (5 O) 3.66 -0.18 -0.10", "Zn 65 (4 O) 3.69 0.20 -0.02", "O 86 (InGa2Zn) 3.75 -0.14 0.11", "In 22 (6 O) 3.95 0.23 -0.21", "O 154 (Ga2Zn, was GaZn3) 3.95 0.39 0.12", "Ga 35 (5 O, was 6 O) 3.97 0.13 0.21"]}, "initial-state_shifts_in_r²SCAN_of_the_cell's_95_O": {"mean_change_from_the_perfect_film_of_the_13_within_4_Å_eV": 0.02, "greatest_eV": {"here": 1.21, "at_the_same_sites_in_the_perfect_film": 0.81}, "number_over_+0.8_eV": {"here": 3, "at_the_same_sites_in_the_perfect_film": 1}}, "rough_addition_to_the_shifts_beside_the_defect_if_it_were_alone,_with_no_background_or_free_carriers,_as_a_point_charge_in_the_film's_calculated_static_permittivity_eV": 0.4, "mean_seconds_for_one_hole_on_16_vCPUs,_with_the_last_two_starting_from_r²SCAN's_orbitals": {"the start in PBEsol": 212, "r²SCAN": 374, "LAK": 456, "HSE06": 2306}, "run_times": ["r²SCAN ground state, with core levels and field gradients, in VASP, 2 runs (167 to 168 atoms): 541 to 577 s each on 16 vCPUs (AMD EPYC, Intel Xeon).", "single points with a core hole in r²SCAN, then LAK, then HSE06, in VASP, 2 runs (167 atoms): 2,529 to 4,170 s each on 16 vCPUs (AMD EPYC, Intel Xeon).", "LAK ground state, with core levels and field gradients, in VASP (167 atoms): 1,223 s on 16 vCPUs (AMD EPYC).", "HSE06 ground state, with core levels and field gradients, in VASP (167 atoms): 2,022 s on 16 vCPUs (Intel Xeon)."]}